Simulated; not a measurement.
{"formula": "YFe2B2", "space_group": "P-1", "property": "electric field gradients and quadrupole couplings", "method": {"name": "r²SCAN", "program": "dft", "known_error": "In our tests on 74 crystals, none a known magnet or with a U, 83 quadrupole couplings lay typically 10% from the measured ones, but small ones can be far off, and in four salts with nearly degenerate d orbitals Fe's Mössbauer splittings were mostly 1.6 to 3 times too large."}, "notes": ["The gradients are for atoms at rest. Vzz is the tensor's principal value of largest size. A coupling is the size of eQVzz/h, for the isotope's tabulated quadrupole moment Q (Stone, IAEA, INDC(NDS)-0833, 2021). A site's number counts its element's sites in the structure's order.", "The gradients are those of the magnetic state, whose order, uneven filling of the orbitals or slight distortion can give a site a gradient or an asymmetry that the structure's symmetry forbids. Where it makes a site's atoms differ, the largest is given. An NQR line leaves out the hyperfine field of that order, which would split it.", "The remaining notes are on the crystal's structure and ground state.", "r²SCAN puts the magnetic metals Cr, Fe and Co too low in energy beside many of their compounds, so one that has been made can seem unstable, most of all where that element is among its competing phases.", "r²SCAN can give a metal moments that are too large, or that the real one lacks, and can choose the wrong order."], "caution": "Some of these results are doubtful; see the notes after them.", "structure": {"cell": {"a": 4.833, "b": 5.19, "c": 5.886, "alpha": 101.65, "beta": 104.94, "gamma": 112.27}, "sites": [["Y", "2i", 0.1572, 0.4256, 0.2711], ["Fe", "2i", 0.1551, 0.1665, 0.7414], ["Fe", "2i", 0.4261, 0.0041, 0.1722], ["B", "2i", 0.3204, 0.0116, 0.4873], ["B", "2i", 0.4246, 0.616, 0.9451]], "relaxed_in": "r²SCAN", "starting_structure": "a guess, made by putting other elements into another crystal's structure, and relaxing or resizing it with learned potentials"}, "values": {"sites": {"Y": {"Vzz_1e21_V_per_m2": -6.56, "asymmetry": 0.99}, "Fe1": {"Vzz_1e21_V_per_m2": 5.62, "asymmetry": 0.61}, "Fe2": {"Vzz_1e21_V_per_m2": -6.72, "asymmetry": 0.9}, "B1": {"Vzz_1e21_V_per_m2": 1.04, "asymmetry": 0.04, "Vzz_axis": "at 87° to its shortest bond (to B)", "isotope": "11B", "quadrupole_coupling_size_MHz": 1.02, "highest_NQR_line_MHz": 0.509}, "B2": {"Vzz_1e21_V_per_m2": 0.77, "asymmetry": 0.79, "Vzz_axis": "at 86° to its shortest bond (to B)", "isotope": "11B", "quadrupole_coupling_size_MHz": 0.759, "highest_NQR_line_MHz": 0.417}}}, "ground_state": {"method": "r²SCAN", "program": "dft", "energy_above_hull_meV_per_atom": 61, "magnetic_order": "antiferromagnetic"}, "notes_on_the_results": {"notes": ["By Löwdin's projections, B1's p orbital along the axis of Vzz holds 0.90 electrons, and the two across it 0.98 each on average; B2's p orbital along the axis of Vzz holds 0.89 electrons, and the two across it 0.96 each on average. These counts move charge from anions to cations, so they compare only between sites with like neighbours, and to about 0.03 electron. In our tests an imbalance of under 0.2 electron followed the gradient poorly.", "At Y, Fe1 and Fe2, a coarser mesh of k-points may change the gradient by up to a quarter, or by 0.04 × 10²¹ V/m² where it is small.", "Where the asymmetry is near 1, Vzz's sign and axis say little.", "The remaining notes are on the crystal's structure and ground state.", "The crystal's relaxation began in space group C2/c with 10 atoms in the primitive cell, and didn't keep that symmetry.", "Another structure of this formula, a measured one (COD 1510693) in space group I4/mmm, lies 13 meV per atom below the crystal.", "Against the structure on which the magnetic orders were first compared, the lowest one's relaxation strains the crystal by up to 5.8% and shifts atoms by up to 0.33 Å."]}, "run_times": {"this_property": ["r²SCAN single point with electric field gradients, 2 runs (20 atoms, spin-polarised): 50 s (350 k-points) and 2.8 min (780 k-points) on 16 vCPUs.", "r²SCAN single point (20 atoms, 350 k-points, spin-polarised): 84 s on 16 vCPUs (AMD EPYC).", "Together these used 81 vCPU-minutes."]}}